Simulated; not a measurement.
{"formula": "SnAs2O4", "space_group": "P2_1/c", "property": "spin–orbit splittings at the band edges", "method": {"name": "r²SCAN with spin–orbit coupling", "program": "dft", "known_error": "In our tests on 11 semiconductors with no atom heavier than tellurium, r²SCAN's split-off energies were typically 5% under the measured ones (in Carrier and Wei, arXiv:cond-mat/0403409), while its gaps are usually too narrow, and its spin splittings have had only one test against measurement (Sakano et al., arXiv:1205.3005)."}, "notes": ["The bands, and so the gap, were made self-consistent with spin–orbit coupling, with no atom moved.", "The crystal has an inversion, which with time reversal keeps every level twofold, so no band's spins are split.", "Coordinates of k are in the reciprocal axes of the conventional cell.", "The remaining notes are on the crystal's structure and ground state.", "The gap in r²SCAN is typically 20 to 30% too narrow, by our tests."], "structure": {"cell": {"a": 7.123, "b": 11.925, "c": 6.046, "beta": 112.58}, "sites": [["Sn", "4e", 0.0084, 0.1614, 0.0778], ["As", "4e", 0.2905, 0.0875, 0.7112], ["As", "4e", 0.3767, 0.643, 0.0085], ["O", "4e", 0.1753, 0.1977, 0.5116], ["O", "4e", 0.1785, 0.7276, 0.8163], ["O", "4e", 0.2149, 0.524, 0.9913], ["O", "4e", 0.4504, 0.5988, 0.7655]], "relaxed_in": "r²SCAN", "starting_structure": "a guess, made by putting other elements into another crystal's structure, and relaxing or resizing it with learned potentials"}, "values": {"r²SCAN_gap_without_the_coupling_eV": 2.89, "r²SCAN_gap_with_the_coupling_eV": 2.88, "valence_top_at": "Γ", "conduction_bottom_at": "zone-boundary point k = (0.5, 0, 0)", "valence_spin_splitting_meV": 0, "valence_spin_splitting_coefficient_α_eV_Å": 0, "conduction_spin_splitting_meV": 0, "conduction_spin_splitting_coefficient_α_eV_Å": 0}, "ground_state": {"method": "r²SCAN", "program": "dft", "energy_above_hull_meV_per_atom": 93, "magnetic_order": "none"}, "notes_on_the_results": {"notes": ["Without the coupling, the conduction edge at the zone-boundary point k = (0.5, 0, 0) has three levels within 293 meV. With it, the second pair of levels there lies 173 meV higher than the first, and the third 290 meV higher. The closest fit to one threefold level has a split-off energy of under 1 meV. That doesn't count as a value, since the fit misses one of the levels by 5.2 meV.", "Without the coupling, the valence edge isn't a threefold level that lies clear of the other bands, so it gets no split-off energy."]}, "run_times": {"this_property": ["r²SCAN+SOC single point with band energies (28 atoms, 24 k-points, with a search for the band edges over many further k-points): 32 s on 16 vCPUs (AMD EPYC)."]}}